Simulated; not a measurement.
{"formula": "InGa4Sb5", "space_group": "R3m", "property": "band gap under pressure", "method": {"name": "r²SCAN+rVV10, from cells of slightly less and more volume with the shape and atoms relaxed, at 0 K", "program": "dft", "known_error": "In our tests of r²SCAN on nine mostly stiff crystals without moments, the gap's dE/d ln V was on average 1.0 eV from the measured one and its dE/dP 7 meV per GPa, though a soft crystal's error per GPa can be many times that."}, "notes": ["The remaining notes are on the crystal's structure and ground state.", "With spin–orbit coupling a gap in r²SCAN+rVV10 is usually too narrow, so it needn't be nearer the real one than the gap without."], "caution": "Some of these results are doubtful; see the notes after them.", "values": {"gap_slope_with_pressure_meV_per_GPa": 110, "gap_slope_with_log_volume_eV": -5.81, "least_direct_gap_slope_with_log_volume_eV": -5.81, "hydrostatic_bulk_modulus_GPa": 52.6}, "structure": {"cell": {"a": 4.373, "c": 53.734}, "sites": [["In", "3a", 0, 0, 0], ["Ga", "3a", 0, 0, 0.1988], ["Ga", "3a", 0, 0, 0.4017], ["Ga", "3a", 0, 0, 0.5973], ["Ga", "3a", 0, 0, 0.8002], ["Sb", "3a", 0, 0, 0.0523], ["Sb", "3a", 0, 0, 0.248], ["Sb", "3a", 0, 0, 0.4509], ["Sb", "3a", 0, 0, 0.6463], ["Sb", "3a", 0, 0, 0.8495]], "relaxed_in": "r²SCAN+rVV10", "starting_structure": "a calculated one from the Materials Project"}, "ground_state": {"method": "r²SCAN+rVV10", "program": "dft", "energy_above_hull_meV_per_atom": 15, "band_gap_eV": 0.13, "band_gap_with_spin_orbit_eV": 0.0, "magnetic_order": "none"}, "notes_on_the_results": {"notes": ["With 1% less and more volume (steps of 0.01 in ln V), and the shape and atoms relaxed, the pressure changes by +0.54 and −0.51 GPa, which is a bulk modulus of 52.6 GPa. Each 1% of volume changes a by 0.34% and c by 0.32%.", "The r²SCAN+rVV10 gap changes by +59 meV when squeezed and by −57 meV when stretched, so dE/d ln V is −5.81 eV and dE/dP is 110.3 meV per GPa.", "The gap stays direct, so the least direct gap has nearly the same slope.", "Spin–orbit coupling closes the gap in r²SCAN+rVV10, so these values, which leave it out, may be far off.", "The remaining notes are on the crystal's structure and ground state.", "In r²SCAN+rVV10, a gap as narrow as this crystal's is often half the real one, or less."]}, "run_times": {"this_property": ["r²SCAN+rVV10 relaxation in a fixed cell, 5 runs (10 atoms, 169 k-points): from 8 s (1 step) to 16 s (4 steps) on 16 vCPUs, summing to 61 s.", "r²SCAN+rVV10 single point with band energies, 3 runs (10 atoms): from 9 s (100 k-points, bands at 55 k-points) to 13 s (169 k-points, bands at 88 k-points) on 16 vCPUs (AMD EPYC), summing to 34 s.", "Together these used 25 vCPU-minutes."]}}